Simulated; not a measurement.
{"formula": "Y2PdZn2", "space_group": "C2/m", "property": "optical response and colour of a metal", "method": {"name": "r²SCAN", "program": "dft", "known_error": "In our tests on 21 metals, its reflectance near 633 nm missed the measured one by 4 percentage points in the median, but by 19 to 28 in copper, TiN and AuAl₂, and in an earlier test by 38 in VN."}, "notes": ["The spectrum is that of independent particles, without local fields or spin–orbit coupling. The free electrons' damping isn't calculated, but taken as 0.1 eV. The transitions between bands are smeared by 0.1 eV, and their lifetimes, which would smooth peaks and dips, are left out.", "A reflectance is a flat surface's at normal incidence, and the colour is that of its mirror reflection in daylight. They and ε are means over polarisations. The film is free-standing and has that mean ε, and the sunlight is AM1.5G. The sphere is far smaller than the wavelength, and a value for a range is a mean over photon energy.", "The lowest plasmon is taken as the first energy at which ε₁ rises through zero with an ε₂ under 2, or under 5 if that zero is sharp. The strongest peak of energy loss can lie far higher. Over 8 eV ε₁ often grazes zero, so the plasmon can be many eV wide, and another zero could have counted. Its energy hasn't been tested against measurement."], "values": {"unscreened_plasma_energy_of_free_electrons_eV": 3.28, "least_unscreened_plasma_energy_over_polarisations_eV": 2.21, "polarisation_of_plasmon_and_onset": "in the direction in which the crystal conducts best", "lowest_plasmon_eV": 12.61, "interband_onset_eV": null, "reflectance_percent": {"450 nm": 48, "550 nm": 60, "633 nm": 66, "650 nm": 67}, "permittivity_at_633_nm": {"ε1": -11, "ε2": 12}, "interband_ε2": {"0.5 eV": 94, "0.75 eV": 64, "1 eV": 44, "1.25 eV": 35, "1.5 eV": 23, "2 eV": 12, "3 eV": 6.4, "5 eV": 4.5}, "plasmonic_quality_−ε1/ε2_at_633_nm": 0.86, "colour_CIELAB": {"L*": 82, "a*": 1, "b*": 12, "C*": 12}, "sunlight_absorbed_by_an_opaque_piece_percent": 35, "daylight_through_a_10_nm_film_percent": 38, "width_of_hyperbolic_range_eV": 0.0, "absorption_of_a_small_sphere_in_water_um2_per_um3": {"400 to 700 nm": 29, "700 to 1350 nm": 4.6}, "mean_interband_ε2_from_800_to_2500_nm": 49}, "structure": {"cell": {"a": 10.038, "b": 4.387, "c": 10.539, "beta": 114.27}, "sites": [["Y", "4i", 0.0118, 0, 0.3352], ["Y", "4i", 0.1951, 0, 0.1148], ["Pd", "4i", 0.2776, 0, 0.6619], ["Zn", "4i", 0.3556, 0, 0.4416], ["Zn", "4i", 0.4857, 0, 0.1124]], "relaxed_in": "r²SCAN", "starting_structure": "a calculated one from the Alexandria database"}, "ground_state": {"method": "r²SCAN", "program": "dft", "energy_above_hull_meV_per_atom": 61, "magnetic_order": "none"}, "notes_on_the_results": {"notes": ["The free electrons' plasma energy is 3.28 eV (4.1 along b, 3.2 along c and 2.2 perpendicular to the bc plane). The plasmon is given for light polarised in the direction in which the crystal conducts best. That polarisation's ε₁ first rises through zero at 3.09 eV, but with an ε₂ of 4.7 that is too damped to count as a plasmon. With such a loss a zero counts only if its width is under a fifth of its energy, and this one's width is 1.04 eV. The lowest zero that is sharp, or has little loss, is the plasmon at 12.61 eV.", "Up to 8 eV, the mean ε₂ of the transitions between bands has a local peak of 5.8 at 6.2 eV. For light polarised in the direction in which the crystal conducts best, the ε₂ of the transitions between bands is already over 1 at 0.3 eV, the lowest energy that is looked at, so no onset is given. A clear window, in which it stays under 1 just above the plasmon, is looked for only where the plasmon lies under 5 eV.", "At 633 nm, by axis, ε is −16 + 16i at 8° from a, −9.0 + 12i along b and −7.0 + 9.5i nearly perpendicular to the ab plane. Depending on the polarisation, the reflectance runs from 61 to 73%, a contrast of 12 points.", "Between 0.5 and 5 eV, a small sphere of it in water absorbs with its most prominent peak at 4.96 eV, where its cross-section for each volume is 94 μm² per μm³ and ε is −2.2 + 4.2i for the polarisation that absorbs most. The sphere's plasmon needs ε₁ near −3.5 and a small ε₂.", "From 2.92 eV to 4.32 eV, ε₁ is negative for one polarisation and positive for another, and that is the widest of several such stretches. But to count as hyperbolic it has to be larger in size than ε₂ in both, and no such range is 0.05 eV wide. Within that stretch it comes nearest at 3.36 eV, where ε is −2.6 + 6.7i along a and 1.3 + 6.0i along b."]}, "run_times": {"this_property": ["r²SCAN single point with independent-particle optics (10 atoms, 288 k-points, 144-point k-mesh for the optics, 157 bands, k·p interpolation between the k-points): 40 s on 16 vCPUs (AMD EPYC)."]}}